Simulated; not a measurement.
{"title": "HCl breaking the Ge–Ge chain bond of (*Ge)(*GeF)GeF₂, on Ge(110), with one F on each top Ge atom (after 1 F₂)", "sort": "cleavage of a chain bond", "process": "chemical etching, by neutral molecules or atoms in a vacuum, with no ions, light or solvent", "equation": "(*Ge)(*GeF)GeF₂ + HCl(g) → (*Ge)GeClF₂ + *GeHF", "notation": "A star marks an atom that is bound to the rest of the solid, a dot a dangling bond, and (g) one molecule or atom in the gas.", "surface": "Ge(110), with one F on each top Ge atom. It was made from the H-ended face, with F in place of each H. The surface had already been through (*Ge)(*GeF)₂GeF + F₂(g) → (*Ge)(*GeF)GeF₂ + *GeF₂. Each earlier step gave the lowest such product that a search found, whatever its barrier.", "molecules": ["HCl, hydrogen chloride"], "series": [{"series": "A molecule breaks one of a surface atom's bonds (the proton's relay: none; the surface: Ge(110), with one F on each top Ge atom; the site: 1; the bond: to *GeF (a chain bond); the atom's end groups: F₂; the atom's bonds to the solid: 2; the earlier steps: 1 × F₂)", "what_changes": "the etchant", "here": "HCl"}, {"series": "A molecule breaks one of a surface atom's bonds (the etchant: HCl; the proton's relay: none; the atom's end groups: F₂; the atom's bonds to the solid: 2; the earlier steps: 1 × F₂; the kind of bond: one to the solid)", "what_changes": "the surface and its site", "here": "Ge(110), with one F on each top Ge atom; site 1; (*Ge)(*GeF)GeF₂; bond to *GeF (a chain bond)"}, {"series": "A molecule breaks one of a surface atom's bonds (the etchant: HCl; the proton's relay: none; the surface: Ge(110), with one F on each top Ge atom; the site: 1; the atom's end groups at first: F; the kind of bond: one to the solid; the earlier steps' gas: F₂)", "what_changes": "the number of earlier steps on that atom", "here": "1, (*Ge)(*GeF)GeF₂, bond to *GeF (a chain bond)"}], "method": {"slab": "The slab was cut from the bulk crystal, with 5 atomic layers and an H-capped back. The lowest layer and its H are held. For this record DFT relaxed all but the 24 held atoms of the slab's 86 (Ge₆₀H₁₂F₁₄), in a periodic cell of 12.00 by 11.31 Å at 90° (1.36 nm²) that is 27.5 Å high. The cell's sides and the held atoms' places were set beforehand, with our DFT code, another plane-wave PAW code.", "dft": "Plane-wave PAW DFT in VASP 6.6.1, with a cutoff of 500 eV, a 2×2 mesh of k-points shifted from Γ by 0.5 and 0.5 of a step, Gaussian smearing of 0.01 eV and a dipole correction. Each gas is one molecule in a box, at the same cutoff. The PAW datasets are VASP's Cl_h, F_GW_new, Ge_GW, Ge_d and H_GW, whose projectors are applied in real space on slabs. Of an element's two, the one with the d shell as valence is for its atoms in the bonds that the search named, those that leave, those bound to N, O or F before the step, and a gas's. Structures were converged on r²SCAN+rVV10's own forces, to 0.045 eV/Å unless a doubt says otherwise, by our optimiser, in which a learned potential only chooses the next point. Each energy is then a single point from a fresh start, with its total moment held at a whole number. Where a closed shell on a slab had orbitals that polarise easily, or a narrow gap, a start with opposed moments was tried too, and a triplet if that won, if the gap was narrow or, in r²SCAN+rVV10, if one atom had filled and empty levels close together. A molecule with a small gap was tried at other total moments. Other methods began from r²SCAN+rVV10's moments, and on a slab kept an open shell's total. The lowest state is given, and that search can miss a lower one. The values in HSE06-D3(BJ), rev-vdW-DF2 and RPBE are such single points on r²SCAN+rVV10's structures, and not those methods' own minima or saddles. RPBE has no dispersion term, so can put a state that dispersion binds, as it does a large adsorbed molecule, far too high. Short launches in RPBE start each run, seed its spins, and print the charges of r²SCAN+rVV10's orbitals, which they then hold still. Their energies and forces, of which VASP can warn, aren't used. HSE06's exact exchange is on VASP's coarser grid (PRECFOCK = Fast), which by an estimate puts about 1% of such cases off by 0.02 to 0.05 eV, or over 10% of a small value.", "search": "Paths were searched with the potential PET-MAD (PET-MAD-S 1.6, learned from r²SCAN without spin), with D3(BJ) added. From 1 choice of reacting atoms it relaxed 95 poses with the bonds half made, tried to climb from 1 of them to saddles, and drove the bonds from 26 other starts, and found 2 paths, repeats included. 2 of the lowest paths were then tried in DFT. The record gives one that runs downhill from the gas if there is one, and otherwise the lowest, preferring those without side reactions. Each saddle has a negative curvature in DFT, and was followed down on both sides. A lower path, or another reaction altogether, may exist. Any barrier between the gas and the path's start wasn't searched for in DFT. Beside those counts, a second search from 21 new starts, with another learned potential, offered DFT one further path. The lowest product was also sought by a second search, from new starts.", "clusters": "A value “on a cluster” is the slab's in HSE06-D3(BJ), plus the named method's less HSE06-D3(BJ)'s on H13ClF4Ge6, which is cut from each structure around the reacting atoms, with H on its 12 cut bonds. A gas is its own cluster. Those runs are PySCF's, all-electron and scalar-relativistic (X2C), with density fitting and no counterpoise correction. The functionals are in x2c-TZVPPall with added diffuse functions, and the VV10 and rVV10 terms are evaluated on densities that were converged without them. Whatever the cluster leaves out, such as most of a molecule's binding by dispersion, stays the hybrid's. As a test of the cut, the change from r²SCAN+rVV10 to HSE06-D3(BJ) in the barrier differs by 0.13 eV between cluster and slab, or 9% of that value. In six steps of deposition, ωB97M-V's values on a cluster lay a mean 0.07 eV (6%) from its values on the whole slab in our DFT code, mostly binding more, and 0.19 eV (25%) for one adsorption.", "zero_point_terms": "They are harmonic, from the vibrations of 10 atoms at and around the reacting bonds, with all the others held. DFT's are from central differences of 0.03 Å, which soften the turning of an X–H, so that a free H₂'s or HF's reads up to about 200i cm⁻¹. "}, "known_errors": ["Where 17 saddles from the same search were set against experiments, mostly for small molecules on silicon and metals, r²SCAN+rVV10's energy from the gas was off by 0.38 eV on average (70% of their mean size), and too low in 16. Against seven measured activation energies of eliminations from silanes, halodisilanes and germanes in the gas, r²SCAN+rVV10 with zero-point terms was off by 0.18 eV on average (8%), and missed our mark on the changes between like reactions (0.28 eV off, or about 100% of their mean size). On those molecules ωB97M-V (7%) and CCSD(T) (5%) met our marks. The highest step of one atom's removal didn't predict the measured activation energies of eight whole etches of Si and SiO₂, and missed our mark. Three of those, all by halogens or their atoms, had a stage for which no path to a stable product was found, and the other five were off by 0.8 eV on average (about 80%). These checks, and any counts of repeated searches, are from calculations in our DFT code, another code. The quickest 26 of 28 steps that were searched afresh in both codes had the same sort of outcome, though in one a search found only a part of the path. Their r²SCAN+rVV10 barriers and other energies differed by a mean 0.018 eV (under 2%), and by at most 0.05 eV but for two reaction energies (0.13 and 0.28 eV), whose searches probably found different products. The other 2 weren't compared.", "In a random 44 steps with a whole barrier, a harder search from another seed moved that by a mean 0.04 eV (3%), and lowered no highest saddle by over 0.05 eV, but in two it found only a barrier 0.3 or 0.5 eV (5 or 48%) higher. Of eight with a partial or stray path, it lowered one by 1.05 eV (75% of those barriers' mean). Of 11 with no barrier, it gave a saddle in one. ", "Energies are electronic ones, extrapolated to no smearing, with no zero-point, thermal or entropy terms and no spin–orbit coupling. They hold for this slab and coverage, and the slab's size wasn't varied for this case.", "A surface that earlier steps prepared may not be in its lowest form. ", "An earlier step can leave the site far uphill, by up to 4 eV on diamond and SiC and about 1 eV on H-ended (110) faces of Si and Ge. The next step can relieve that strain, which may then be half or more of its reaction energy."], "reacting_bonds": {"mechanism_searched": "The reacting Ge atom gains Cl, and the Ge atom from which it parts gains H.", "site_and_mechanism": "directly", "bonds_to_form": ["Ge49–Cl87", "Ge57–H88"], "bonds_to_break": ["Cl87–H88", "Ge49–Ge57"]}, "outcome": "One saddle was found on the path.", "values": [{"quantity": "barrier", "definition": "The energy of the saddle less that of the adsorbed complex. The path itself starts 0.10 eV above the latter, and no barrier between those two was calculated.", "eV": {"r²SCAN+rVV10": 1.37, "HSE06-D3(BJ)": 1.55, "rev-vdW-DF2": 0.94, "RPBE": 1.3, "ωB97M-V on a cluster": 1.7}, "agreement": "The slab's 3 methods with dispersion span 0.61 eV, or 45% of r²SCAN+rVV10's value.", "zero_point_term_to_add_eV": {"r²SCAN+rVV10": -0.07}}, {"quantity": "saddle's energy from the gas", "definition": "The energy of the saddle less that of the reactants apart. It's negative where the saddle lies below the gas's level.", "eV": {"r²SCAN+rVV10": 0.96, "HSE06-D3(BJ)": 1.22, "rev-vdW-DF2": 0.59, "RPBE": 1.33, "ωB97M-V on a cluster": 1.34}, "agreement": "The slab's 3 methods with dispersion agree on the sign, and span 0.63 eV, or 66% of r²SCAN+rVV10's value. RPBE, without dispersion, has the same sign as r²SCAN+rVV10.", "zero_point_term_to_add_eV": {"r²SCAN+rVV10": -0.02}}, {"quantity": "reverse barrier", "definition": "The energy of the saddle less that of the path's end.", "eV": {"r²SCAN+rVV10": 1.35, "HSE06-D3(BJ)": 1.43, "rev-vdW-DF2": 0.82, "RPBE": 0.69, "ωB97M-V on a cluster": 1.68}, "agreement": "The slab's 3 methods with dispersion span 0.61 eV, or 45% of r²SCAN+rVV10's value.", "zero_point_term_to_add_eV": {"r²SCAN+rVV10": -0.09}}, {"quantity": "adsorption energy", "definition": "The energy of the adsorbed complex less that of the reactants apart. It's negative where the gas binds, before it reacts. Only places near the reacting sites were searched.", "eV": {"r²SCAN+rVV10": -0.4, "HSE06-D3(BJ)": -0.33, "rev-vdW-DF2": -0.35, "RPBE": 0.03, "ωB97M-V on a cluster": -0.37}, "agreement": "The slab's 3 methods with dispersion agree on the sign, and span 0.07 eV, or 18% of r²SCAN+rVV10's value.", "zero_point_term_to_add_eV": {"r²SCAN+rVV10": 0.05}}, {"quantity": "reaction energy", "definition": "The energy of the path's end less that of the reactants apart. It's negative where the step releases energy. The product is the minimum in which this path ends, and may not be the lowest.", "eV": {"r²SCAN+rVV10": -0.38, "HSE06-D3(BJ)": -0.21, "rev-vdW-DF2": -0.22, "RPBE": 0.63, "ωB97M-V on a cluster": -0.34}, "agreement": "The slab's 3 methods with dispersion agree on the sign, and span 0.17 eV, or 45% of r²SCAN+rVV10's value. RPBE, without dispersion, has the opposite sign to r²SCAN+rVV10.", "zero_point_term_to_add_eV": {"r²SCAN+rVV10": 0.07}}, {"quantity": "reaction energy to the lowest product found", "definition": "The same equation's energy, to the lowest product of a separate search over sites and conformers, which a learned potential proposed and DFT relaxed. No path to that product was calculated. This case's series take this value. Its route or site: directly. In it Ge49 is bonded to F73, F85, Cl87 and Ge45; Ge57 is bonded to H88, F81, Ge51 and Ge40; Cl87 is bonded to Ge49; H88 is bonded to Ge57.", "eV": {"r²SCAN+rVV10": -0.47, "HSE06-D3(BJ)": -0.29, "rev-vdW-DF2": -0.29, "RPBE": 0.59}, "agreement": "The slab's 3 methods with dispersion agree on the sign, and span 0.18 eV, or 38% of r²SCAN+rVV10's value. RPBE, without dispersion, has the opposite sign to r²SCAN+rVV10."}], "rate_constants": {"about": "log₁₀ of rates in s⁻¹ over one saddle at one site, by harmonic transition-state theory. Each takes its method's energies, and r²SCAN+rVV10's quantum vibrations of the atoms that the zero-point terms cover, with those under 50 cm⁻¹ raised to that. The spread is that of the methods with dispersion. It isn't the whole error, since tunnelling, other paths, anharmonic motion and the other atoms' entropy are left out. None is given where a barrier is too low for the theory, or from a molecule that the method binds by under 3kT. They haven't been checked against measurements, and aren't rates of growth or etching.", "tables": [{"of": "From the gas over the saddle. It's for a free site and an ideal gas at 1 Torr, and holds while adsorbed molecules mostly desorb again. None is given where they would mostly fill the site.", "rates": [{"celsius": 25, "log10_per_second": {"r²SCAN+rVV10": -12.8, "HSE06-D3(BJ)": -17.2, "rev-vdW-DF2": -6.5, "RPBE": -18.9, "ωB97M-V on a cluster": -19.1}, "spread_in_decades": 12.6}, {"celsius": 250, "log10_per_second": {"r²SCAN+rVV10": -5.8, "HSE06-D3(BJ)": -8.4, "rev-vdW-DF2": -2.3, "RPBE": -9.3, "ωB97M-V on a cluster": -9.4}, "spread_in_decades": 7.1}, {"celsius": 600, "log10_per_second": {"r²SCAN+rVV10": -2.0, "HSE06-D3(BJ)": -3.5, "rev-vdW-DF2": 0.1, "RPBE": -4.1, "ωB97M-V on a cluster": -4.2}, "spread_in_decades": 4.3}]}, {"of": "From the adsorbed complex over the saddle. The molecule can desorb instead, so this doesn't rank gases by how readily they react.", "rates": [{"celsius": 25, "log10_per_second": {"r²SCAN+rVV10": -9.4, "HSE06-D3(BJ)": -12.5, "rev-vdW-DF2": -2.3, "RPBE": null, "ωB97M-V on a cluster": -15.1}, "spread_in_decades": 12.8}, {"celsius": 250, "log10_per_second": {"r²SCAN+rVV10": 0.1, "HSE06-D3(BJ)": -1.7, "rev-vdW-DF2": 4.1, "RPBE": null, "ωB97M-V on a cluster": -3.1}, "spread_in_decades": 7.2}, {"celsius": 600, "log10_per_second": {"r²SCAN+rVV10": 5.1, "HSE06-D3(BJ)": 4.0, "rev-vdW-DF2": 7.5, "RPBE": null, "ωB97M-V on a cluster": 3.2}, "spread_in_decades": 4.3}]}, {"of": "Backwards from the path's end over the saddle.", "rates": [{"celsius": 25, "log10_per_second": {"r²SCAN+rVV10": -7.6, "HSE06-D3(BJ)": -9.0, "rev-vdW-DF2": 1.4, "RPBE": 3.4, "ωB97M-V on a cluster": -13.3}, "spread_in_decades": 14.7}, {"celsius": 250, "log10_per_second": {"r²SCAN+rVV10": 1.8, "HSE06-D3(BJ)": 1.0, "rev-vdW-DF2": 6.9, "RPBE": 8.1, "ωB97M-V on a cluster": -1.4}, "spread_in_decades": 8.3}, {"celsius": 600, "log10_per_second": {"r²SCAN+rVV10": 6.9, "HSE06-D3(BJ)": 6.4, "rev-vdW-DF2": 9.9, "RPBE": 10.7, "ωB97M-V on a cluster": 5.0}, "spread_in_decades": 4.9}]}]}, "states": {"about": "All of these are r²SCAN+rVV10's, unless a key names another method. An atom's number is its place in the cell, and a bonded neighbour is any atom within about 1.3 times the sum of the covalent radii, which at a saddle can be a mere contact. Energies count from the surface before the step, with any arriving gas far away. An imaginary wavenumber is from DFT's curvature along a direction that the optimiser's model gave, so its size is roughly a lower limit. Stiff vibrations are the harmonic ones above 1300 cm⁻¹, of the atoms around the reacting bonds alone. A slab's gap and edges are those of the whole thin slab at its k-points, surface states and underside included, so they aren't the material's own. Those points omit Γ, so they can overstate even the slab's gap, and serve only to compare states. Where a molecule has no bound empty level, its LUMO is a state of its box. The dipole is the whole cell's, and is positive where its positive end is on top. Bader's charges are left out where their basins were doubtful, and on a slab with covalent bonds between like atoms, where their signs can mislead. Hirshfeld's are on another scale, and are usually several times smaller. ", "in_order": [{"state": "the surface before the step", "is": "a minimum", "lengths_Å": {"Ge49–Ge57": 2.45}, "bonded_neighbours_Å": {"Ge49": "F73 1.74, F85 1.75, Ge45 2.43, Ge57 2.45", "Ge57": "F81 1.73, Ge51 2.45, Ge49 2.45, Ge40 2.46"}, "hirshfeld_charges_e": {"Ge49": 0.35, "Ge57": 0.23}, "gap_eV": {"r²SCAN+rVV10": 2.0, "HSE06-D3(BJ)": 2.37}, "band_edges_from_the_vacuum_eV": {"r²SCAN+rVV10": {"highest_filled": -7.65, "lowest_empty": -5.65}, "HSE06-D3(BJ)": {"highest_filled": -7.92, "lowest_empty": -5.55}}, "dipole_e_Å": -2.03}, {"state": "the arriving gas", "is": "a molecule of HCl", "lengths_Å": {"Cl87–H88": 1.28}, "stiff_vibrations_per_cm": [2979], "bonded_neighbours_Å": {"Cl87": "H88 1.28", "H88": "Cl87 1.28"}, "hirshfeld_charges_e": {"Cl87": -0.11, "H88": 0.11}, "homo_lumo_gap_eV": {"r²SCAN+rVV10": 7.79, "HSE06-D3(BJ)": 8.3}}, {"state": "the adsorbed complex", "is": "a minimum off the path, the lowest that was found with the gas whole, which may lie at another site", "energy_eV": -0.4, "lengths_Å": {"Cl87–H88": 1.29, "Cl87–Ge57": 3.3, "Cl87–Ge49": 3.33}, "stiff_vibrations_per_cm": [2892], "bonded_neighbours_Å": {"Ge49": "F85 1.75, F73 1.76, Ge45 2.45, Ge57 2.45", "Ge57": "F81 1.73, Ge51 2.45, Ge49 2.45, Ge40 2.47", "Cl87": "H88 1.29", "H88": "Cl87 1.29"}, "hirshfeld_charges_e": {"Ge49": 0.33, "Ge57": 0.21, "Cl87": -0.02, "H88": 0.11}, "gap_eV": {"r²SCAN+rVV10": 1.99, "HSE06-D3(BJ)": 2.36}, "dipole_e_Å": -1.88}, {"state": "the path's start", "is": "a minimum", "energy_eV": -0.3, "lengths_Å": {"Ge49–Cl87": 3.32, "Ge57–H88": 3.21, "Cl87–H88": 1.28, "Ge49–Ge57": 2.47}, "other_bonds_since_the_reactants": "Ge49–F86 formed"}, {"state": "the saddle", "is": "a saddle", "energy_eV": 0.96, "lengths_Å": {"Ge49–Cl87": 2.47, "Ge57–H88": 2.18, "Cl87–H88": 1.36, "Ge49–Ge57": 3.33}, "angles_deg": {"H88–Cl87–Ge49": 79, "Ge57–Ge49–Cl87": 71, "Cl87–H88–Ge57": 152, "Ge49–Ge57–H88": 51}, "stiff_vibrations_per_cm": [1810], "bonded_neighbours_Å": {"Ge49": "F85 1.76, F73 1.77, Cl87 2.47, Ge45 2.77", "Ge57": "F81 1.79, Ge40 2.50, Ge51 2.51", "Cl87": "H88 1.36, Ge49 2.47", "H88": "Cl87 1.36"}, "hirshfeld_charges_e": {"Ge49": 0.39, "Ge57": 0.16, "Cl87": 0.11, "H88": 0.07}, "gap_eV": {"r²SCAN+rVV10": 0.85, "HSE06-D3(BJ)": 1.21}, "dipole_e_Å": -1.55}, {"state": "the path's end", "is": "a minimum", "energy_eV": -0.38, "lengths_Å": {"Ge49–Cl87": 2.11, "Ge57–H88": 1.51, "Cl87–H88": 2.72, "Ge49–Ge57": 3.83}, "stiff_vibrations_per_cm": [2201], "bonded_neighbours_Å": {"Ge49": "F85 1.75, F73 1.78, Cl87 2.11, Ge45 2.48", "Ge57": "H88 1.51, F81 1.77, Ge40 2.43, Ge51 2.46", "Cl87": "Ge49 2.11", "H88": "Ge57 1.51"}, "hirshfeld_charges_e": {"Ge49": 0.41, "Ge57": 0.24, "Cl87": -0.02, "H88": -0.03}, "gap_eV": {"r²SCAN+rVV10": 1.89, "HSE06-D3(BJ)": 2.27}, "dipole_e_Å": -1.82}]}, "structures": {"about": "Positions in Å of the reacting groups and the atoms that hold them, with the vacuum along +z. The minima and saddles are r²SCAN+rVV10's. The slab is periodic in its plane, so two bonded atoms may be printed a cell apart.", "the path's start": "Ge40 7.92 4.14 13.32; Ge45 6.08 -0.14 13.19; Ge49 6.31 0.85 15.39; Ge51 10.06 1.43 15.26; Ge57 7.97 2.68 15.37; F73 6.80 -0.64 16.20; F81 7.85 3.85 16.66; F85 4.81 1.04 16.27; F86 5.21 2.42 14.21; Cl87 7.49 1.38 18.45; H88 7.35 2.65 18.52", "the saddle": "Ge40 7.91 4.12 13.32; Ge45 6.10 -0.21 13.16; Ge49 6.16 0.19 15.90; Ge51 9.79 1.57 15.21; Ge57 7.81 3.06 15.59; F73 5.92 -1.48 16.43; F81 8.77 4.45 16.19; F85 4.52 0.69 16.32; F86 5.18 1.99 14.20; Cl87 6.98 0.88 18.12; H88 7.20 2.02 17.40", "the path's end": "Ge40 7.95 4.28 13.18; Ge45 6.08 -0.19 13.26; Ge49 5.93 0.19 15.71; Ge51 9.87 1.46 15.23; Ge57 8.20 3.26 15.37; F73 5.92 -1.55 16.09; F81 9.41 4.44 15.91; F85 4.23 0.41 16.05; F86 5.44 2.34 14.85; Cl87 6.90 0.91 17.44; H88 7.10 3.42 16.40"}, "run_times": ["search for the lowest product with the learned potential PET-MAD and D3(BJ), 2 runs (86 to 88 atoms): 151 to 349 s each on 16 vCPUs (AMD EPYC).", "relaxations with the learned potential PET-MAD and D3(BJ) (86 atoms): 200 s on 8 vCPUs (AMD EPYC).", "search for the step's paths with the learned potential PET-MAD and D3(BJ) (88 atoms): 4,197 s on 16 vCPUs (AMD EPYC).", "starts for a second search with the learned potential PET-MAD and D3(BJ) (88 atoms): 233 s on 8 vCPUs (AMD EPYC).", "searches for saddles and their ends with a learned potential, and not DFT (88 atoms): 168 s on one shared H100.", "single points on a second search's paths with the learned potential PET-MAD and D3(BJ) (88 atoms): 34 s on 4 vCPUs (AMD EPYC).", "first guesses at the step's saddles with the learned potential PET-MAD and D3(BJ) (88 atoms): 229 s on 16 vCPUs (Intel Xeon).", "relaxations with a learned potential, and not DFT (88 atoms): 31 s on one shared H100.", "checks of the proposed structures with the learned potential PET-MAD and D3(BJ) (88 atoms): 19 s on 8 vCPUs (Intel Xeon).", "single points of a molecule or a capped cluster in HSE06-D3(BJ), ωB97M-V, r²SCAN+rVV10, in a triple-zeta basis, in PySCF, 4 runs (22 to 24 atoms): 197 to 414 s each on 16 vCPUs (AMD EPYC, Intel Xeon).", "single points of a molecule or a capped cluster in HSE06-D3(BJ), ωB97M-V, r²SCAN+rVV10, in a triple-zeta basis, in PySCF (2 atoms): 6 s on 8 vCPUs (AMD EPYC)."]}